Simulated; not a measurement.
{"material": "amorphous Ta₆₁Nb₁₇Bi₁₁Ge₁₁ oxide", "nominal_atomic_percent": {"Bi": 3.3, "Ge": 3.3, "Nb": 5.1, "O": 70.01, "Ta": 18.29}, "how_its_cells_were_made": "The learned potential PET-MAD-S 1.6 cooled 6 melts of about 100 atoms (starting temperature 3900 to 4500 K) at 86 to 99 K/ps, with its pressure corrected to DFT's, to 45% of their starting temperature, and then to 300 K in a few ps. VASP, in r²SCAN+rVV10 without spin, then relaxed each glass's atoms and volume at 0 K. Springs kept the hot anions from pairing. So fast a quench leaves more disorder than a real glass has, and the composition may really crystallise or unmix.", "cell": "Number 2 of 6. One cell's values scatter about the glass's.", "atoms_in_the_cell": {"Bi": 3, "Ge": 4, "Nb": 5, "O": 70, "Ta": 18}, "structure": {"method": "A learned potential's quench, last relaxed in r²SCAN+rVV10 by our DFT code.", "cubic_cell_side_angstrom": 11.293, "positions_angstrom": {"Bi": [[5.24, 2.46, 10.52], [3.06, 4.48, 8.07], [8.79, 8.72, 6.91]], "Ge": [[7.97, 7.79, 3.5], [6.48, 1.01, 3.39], [5.25, 9.21, 4.03], [8.21, 2.08, 5.62]], "Nb": [[9.43, 5.11, 4.38], [3.37, 8.43, 6.74], [3.87, 5.28, 4.53], [8.48, 1.76, 0.56], [4.36, 10.32, 9.23]], "O": [[7.98, 0.71, 4.51], [3.32, 3.44, 1.51], [5.66, 9.21, 10.32], [2.39, 9.37, 8.78], [9.71, 4.29, 9.41], [4.52, 8.44, 8.28], [1.71, 5.79, 3.68], [7.94, 5.29, 7.51], [7.6, 5.15, 3.51], [4.84, 6.67, 10.95], [9.77, 6.57, 10.79], [10.55, 11.08, 4.36], [7.57, 0.47, 2.06], [5.79, 4.14, 0.78], [7.02, 2.77, 6.68], [5.29, 2.02, 2.39], [0.32, 4.58, 0.37], [6.63, 2.69, 4.17], [10.18, 2.31, 11.21], [10.85, 5.51, 5.68], [9.3, 1.24, 6.71], [5.27, 4.89, 5.72], [1.02, 11.02, 0.76], [4.09, 11.16, 7.5], [2.88, 2.41, 7.4], [0.05, 7.31, 1.62], [1.33, 2.05, 2.52], [4.85, 5.29, 2.85], [10.04, 1.13, 2.0], [1.93, 7.24, 7.11], [9.89, 9.74, 1.8], [4.93, 9.0, 5.73], [7.34, 2.5, 10.63], [8.3, 9.47, 3.93], [8.62, 7.34, 1.97], [3.63, 4.27, 10.38], [0.38, 8.11, 5.02], [2.55, 6.08, 1.23], [6.02, 0.13, 9.37], [9.21, 3.36, 4.96], [10.53, 4.97, 2.96], [10.69, 9.86, 6.78], [5.51, 3.47, 8.69], [1.33, 2.26, 10.86], [8.37, 0.11, 10.92], [1.13, 4.58, 8.84], [0.85, 0.53, 6.52], [5.57, 10.92, 3.92], [2.46, 8.98, 0.43], [11.03, 2.12, 8.56], [11.19, 8.8, 10.68], [8.9, 10.52, 8.44], [3.38, 0.34, 1.96], [7.31, 6.25, 9.93], [0.24, 11.08, 9.36], [3.23, 11.16, 10.34], [2.36, 4.89, 5.99], [3.38, 7.11, 5.15], [7.96, 3.12, 1.85], [6.23, 7.83, 3.56], [8.8, 6.96, 4.83], [3.41, 3.51, 4.14], [7.22, 8.55, 8.51], [9.8, 7.28, 8.03], [1.35, 9.97, 3.39], [2.37, 9.92, 5.99], [8.28, 8.86, 10.96], [3.17, 1.09, 4.72], [5.37, 6.07, 8.1], [3.92, 8.99, 2.92]], "Ta": [[2.77, 0.83, 6.48], [5.83, 7.32, 9.45], [7.51, 10.16, 9.77], [4.08, 5.17, 0.63], [9.02, 6.0, 9.16], [6.48, 3.92, 2.66], [2.6, 9.96, 2.02], [0.1, 3.46, 9.88], [0.43, 1.46, 1.01], [9.77, 8.14, 0.59], [6.33, 4.43, 7.31], [9.23, 10.92, 3.05], [0.77, 5.67, 1.81], [10.57, 0.41, 7.82], [0.57, 9.96, 5.19], [1.2, 6.36, 5.47], [3.28, 2.14, 2.81], [1.38, 9.86, 10.29]]}}, "density": {"method": "The volume that VASP's r²SCAN+rVV10 gave after the learned potential's quench.", "known_error": "It was 4% from the measured density (root mean square) in 45 oxide glasses and dense films.", "g_per_cm3": 6.64}, "thermal_conductivity": {"method": "Calculated by the harmonic theory of Allen and Feldman, in r²SCAN+rVV10 without spin, by our plane-wave PAW DFT code. That relaxed the cell's atoms again at its volume, to 0.003 eV/Å, and found its force constants by perturbation theory, at 500 eV and Γ. They were interpolated to 4×4×4 wavevectors, with the long-ranged forces of the Born charges. A mode's diffusivity sums its couplings to the others by the heat flux, and we gave that sum's delta function a Gaussian's standard deviation of 1.1 meV, which is four spacings of the lower half of the modes. The modes have Bose–Einstein statistics, and the structure is frozen at every temperature. Anharmonicity, the long free paths of sound waves, any electrons' heat and a film's interfaces are left out.", "known_error": "It usually reads low, and it failed its check on films. For about 55 bulk oxide glasses at room temperature, it gave a median 0.8 of the measured value, and 0.65 to 1.1 for eight in ten. About a quarter of those were measured as diffusivities, which we multiplied by our own heat capacities. For 19 oxide and nitride films the median was 0.8 too, but that range was 0.5 to 1.6, and it predicted the changes between one laboratory's films no better than assuming none. In–Zn and In–Ga–Zn oxides read 0.45 to 0.75, and no oxide of Hf or Zr could be checked. Other temperatures are nearly unchecked, and the cold values can be much lower still, as Si₃N₄'s was at 100 K.", "cautions": ["Some of these results are doubtful; see the notes after them."], "at_300_k_w_per_m_k": 0.68, "along_x_y_and_z_at_300_k_w_per_m_k": [0.71, 0.684, 0.646], "by_temperature_w_per_m_k": {"100 K": 0.361, "150 K": 0.483, "200 K": 0.57, "250 K": 0.633, "300 K": 0.68, "400 K": 0.742, "500 K": 0.779, "600 K": 0.802}, "notes_on_the_results": {"cautions": ["In this cell, some interpolated modes away from Γ are imaginary, and are left out."]}}, "dielectric_response": {"method": "Perturbation theory in r²SCAN+rVV10 by our DFT code, on a shifted 2×2×2 mesh, with the ions' part from the harmonic modes at Γ. One soft mode can dominate that part in a cell.", "known_error": "These weren't themselves checked against measurements. In 356 oxide cells both constants were a median 2% above those of a method in VASP, whose static constant erred by about 25% against measured oxides. That one was 1.6 to 1.8 times too high for five of nine films with much La or Zr, and only 0.4 to 0.6 of the four highest measured constants, those of Nb₂O₅, SrTa₂O₆, LaLuO₃ and a bismuth borate.", "electronic_dielectric_constant": 4.27, "static_dielectric_constant": 23.5, "mean_born_charges_e": {"Bi": 4.43, "Ge": 4.08, "Nb": 6.09, "O": -2.49, "Ta": 6.34}}, "run_times": ["r²SCAN+rVV10 relaxation, perturbation theory with a field and Allen–Feldman sums in our DFT code (100 atoms): 736 s on 16 vCPUs (AMD EPYC)."]}